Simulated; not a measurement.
{"formula": "La3Au3Bi4", "space_group": "I-43d", "property": "second-order optical susceptibility", "method": {"name": "r²SCAN perturbation theory to third order, for the electrons at low frequency with the ions held, on the structure from r²SCAN+rVV10", "program": "The DFT code, with our own scripts for the figures over directions", "known_error": "The error of these figures isn't known, since our tests against measurement counted no such run."}, "notes": ["The response has local fields but no excitons, and keeps r²SCAN's own gap, which is about 0.7 eV on its k-mesh, though a mesh can miss the band edges.", "A direction in square brackets is a lattice vector's.", "If spin–orbit coupling, which this response leaves out, makes the real gap narrower than r²SCAN's is without it, the electrons' response is probably larger, and if it closes or inverts the gap these values don't hold.", "The remaining notes are on the crystal's structure and ground state.", "The ground state's band edges weren't searched for again with spin–orbit coupling, so its gap with that may be too wide. The ground state's two gaps alone don't show whether spin–orbit coupling has inverted the bands.", "Without spin–orbit coupling, the gap in r²SCAN+rVV10 of a compound of Pb, Bi or Po can be far wider than the real one, as it is in PbTe and Bi₂Te₃.", "With spin–orbit coupling a gap in r²SCAN+rVV10 is usually too narrow, unless the bands are inverted, so it needn't be nearer the real one than the gap without."], "caution": "Some of these results are doubtful; see the notes after them.", "values": {"powder_d_pm_per_V": null, "largest_d_with_pump_and_harmonic_polarised_alike_pm_per_V": null}, "structure": {"cell": {"a": 10.334}, "sites": [["La", "12a", 0.375, 0, 0.25], ["Au", "12b", 0.875, 0, 0.25], ["Bi", "16c", 0.0874, 0.0874, 0.0874]], "relaxed_in": "r²SCAN+rVV10", "starting_structure": "a calculated one from the Materials Project"}, "ground_state": {"method": "r²SCAN+rVV10", "program": "dft", "energy_above_hull_meV_per_atom": 0, "magnetic_order": "none"}, "notes_on_the_results": {"notes": ["This run failed a check, so its figures are only in these notes, as calculated, and aren't given as values. In r²SCAN+rVV10 the least direct gap is only 0.61 eV, under our limit of 0.7 eV, below which a response of third order depends strongly on the gap, and may not be converged.", "d = χ⁽²⁾/2 in pm/V, with x, y and z along a, b and c: d₁₄ = +212, and symmetry gives the rest.", "Kurtz and Perry's root mean square over orientations, as for a powder, is 179 pm/V. With the pump and its harmonic polarised alike, d reaches 245 pm/V, along [111].", "The electrons' refractive index at low frequency is 5.334. Miller's ratio, the powder's d over the cube of the mean susceptibility of 27.5, is 0.009 pm/V. The run bounds its own numerical error at 1.12 pm/V in an entry of d."]}, "run_times": {"this_property": ["r²SCAN DFPT Raman tensors and χ⁽²⁾ with their ground state (20 atoms, 3×3×3 k-mesh, 7×7×7 k-mesh for the density and further k-points of its own for the field's response): 41 min on 16 vCPUs (Intel Xeon)."]}}